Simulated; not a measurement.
{"property": "migration barrier of a dopant or an impurity", "host": "Ir", "host_structure": "fcc", "guest": "V", "defect": "V on a site of Ir, paired with a vacancy of Ir", "definition": "The highest point of the lowest path that was found on which the guest can travel without end in at least one direction, counted from the defect's lowest form (a form is a relaxed local minimum). As for diffusion in equilibrium, the path needn't pass through that form, though a guest that starts there has to get out of it first. Only paths on which the vacancy stays within 3.9 Å of the guest's site count, so the path has any way that the vacancy needs round the guest as well as their exchange. It leaves out the energy to form the vacancy.", "method": "Plane-wave PAW DFT in our DFT code, on the host's r²SCAN lattice, with the supercell fixed and all atoms free. Forms were relaxed from many starts and joined by climbing-image elastic bands, in r²SCAN at 420 eV, in 108 sites with 2×2×2 k-points. In all it took 8 relaxations and 9 bands in r²SCAN. r²SCAN's barrier is from single points on the deciding structures, at 520 eV with 4×4×4 k-points. The moments were free, from one start in which none was reversed. There is no zero-point, thermal, spin–orbit or added dispersion term.", "known_errors": "r²SCAN missed 10 measured activation energies of solutes in Cu and Al by 0.23 eV on average (at worst 0.56 too low). No other host was checked. The search can miss a lower form or path. A second one, with other random starts and twice the effort, moved 3 of 97 barriers by over 0.1 eV. VASP, on the same structures, came within 0.02 eV of 18 r²SCAN barriers of closed-shell defects in hosts with a gap, on average, and 0.11 at worst.", "migration_barrier_eV": {"r2SCAN": 2.5}, "r2SCAN_barrier_is_for_travel": "in all three dimensions", "highest_hop_in_which_the_guest_moves": {"top_over_the_lowest_form_eV": {"r2SCAN": 2.0}, "top_over_its_own_lower_end_in_r2SCAN_as_relaxed_eV": 1.9}, "diffusion_by_thermal_vacancies": {"about": "The activation energy is the formation energy, less the binding (positive if they attract), plus the migration barrier, all in r²SCAN.", "r2SCAN_vacancy_formation_eV": 1.58, "r2SCAN_binding_of_the_lowest_pair_eV": -0.2, "r2SCAN_activation_energy_eV": 4.27}, "directions": {"about": "These are r²SCAN's as relaxed, and those by extent count from form A. Directions and planes are in the conventional cell, and stand for their equivalents, which together may span more dimensions than one path does. All but the lowest had a lighter search, and so are upper bounds.", "r2SCAN_barriers_by_extent_of_travel_eV": {"in all three dimensions": 2.57}}, "path": {"about": "Structures and energies here are r²SCAN's as relaxed, before the final single points, and energies count from form A. A letter stands for all of a form's copies by symmetry, and a hop may be taken either way. Up to five of the lowest forms are listed, with those on the path. Other atoms than those named may lie well off their sites.", "forms": {"A": {"r2SCAN_energy_eV": 0.0, "is": "V on a site of Ir, with a site of Ir empty 3.8 Å from its own. Nearest to the guest are 12 Ir at 2.67 to 2.72 Å."}, "B": {"r2SCAN_energy_eV": 0.08, "is": "V on a site of Ir, with a site of Ir empty 2.7 Å from its own. Nearest to the guest are 11 Ir at 2.66 to 2.71 Å."}}, "hops": [{"hop": 1, "between": ["B", "B"], "largest_moves": "Ir by 2.6 Å", "r2SCAN_energies_along_it_eV": [0.08, 0.5, 1.35, 2.29, 2.57, 1.85, 0.67, 0.08], "is_the_highest": true}, {"hop": 2, "between": ["B", "B"], "largest_moves": "V by 2.6 Å", "r2SCAN_energies_along_it_eV": [0.08, 0.44, 1.48, 1.98, 1.48, 0.44, 0.08]}], "a_sequence_of_hops_that_repeats": [1, 2], "at_the_highest_saddle": "Nearest to the guest are 1 Ir at 2.34 Å and 10 Ir at 2.56 to 2.83 Å.", "r2SCAN_top_of_the_lowest_path_found_that_passes_through_A_as_relaxed_eV": 2.88}, "r2SCAN_as_relaxed_by_sites_in_the_supercell_eV": {"108": 2.57}, "structures": {"about": "The cells are the host's r²SCAN ones. The atoms are those within 4.5 Å of the guest, in Å from it, as r²SCAN relaxed them. The saddle needn't lie beside the lowest form.", "space_group": "Fm-3m (225)", "conventional_cell_ang": [[3.844, 0.0, 0.0], [0.0, 3.844, 0.0], [0.0, 0.0, 3.844]], "supercell_ang": [[0.0, 0.0, 11.533], [11.533, 0.0, 0.0], [0.0, 11.533, 0.0]], "lowest_form": ["V 0.00 0.00 0.00", "Ir -1.89 0.00 1.89", "Ir -1.89 1.89 0.00", "Ir -1.89 0.00 -1.89", "Ir -1.89 -1.89 0.00", "Ir 0.03 1.90 1.90", "Ir 0.03 1.90 -1.90", "Ir 0.03 -1.90 -1.90", "Ir 0.03 -1.90 1.90", "Ir 1.94 1.90 0.00", "Ir 1.94 -1.90 0.00", "Ir 1.94 0.00 -1.90", "Ir 1.94 0.00 1.90", "Ir 0.02 0.00 -3.83", "Ir 0.02 3.83 0.00", "Ir 0.02 -3.83 0.00", "Ir 0.02 0.00 3.83", "Ir 3.90 0.00 0.00"], "highest_saddle": ["V 0.00 0.00 0.00", "Ir 0.89 1.98 0.89", "Ir 0.04 -1.74 -1.88", "Ir -1.88 -1.74 0.04", "Ir 1.95 -1.72 0.03", "Ir 0.03 -1.72 1.95", "Ir -1.86 0.17 -1.86", "Ir 1.96 0.19 -1.86", "Ir -1.86 0.19 1.96", "Ir 0.10 2.09 -1.77", "Ir -1.77 2.09 0.10", "Ir 2.00 0.06 2.00", "Ir 0.04 -3.67 0.04", "Ir 0.04 0.19 -3.79", "Ir -3.79 0.19 0.04", "Ir 3.87 0.18 0.02", "Ir 0.02 0.18 3.87", "Ir 0.00 4.15 0.00"]}, "warnings_in_any_run_including_those_set_aside": {"cutoff_below_recommended": "The cutoff of 420 eV is below the recommended 500 eV.", "lost_moment": "An atom or the cell lost its initial magnetic moment."}, "run_times": ["a stretch of the search, which is many r²SCAN relaxations and elastic bands, in our DFT code, 2 runs (107 atoms): 4,842 to 8,360 s each on 32 vCPUs (AMD EPYC).", "r²SCAN single point, at the higher cutoff and on the finer mesh, in our DFT code, 4 runs (107 atoms): 802 to 1,019 s each on 16 vCPUs (AMD EPYC).", "r²SCAN single point, at the higher cutoff and on the finer mesh, in our DFT code, 4 runs (107 atoms): 536 to 752 s each on 32 vCPUs (AMD EPYC, Intel Xeon).", "r²SCAN relaxation and single point of a cell without the pair, in our DFT code, 3 runs (107 to 108 atoms): 458 to 1,263 s each on 16 vCPUs (AMD EPYC).", "r²SCAN relaxation and single point of a cell without the pair, in our DFT code (108 atoms): 740 s on 32 vCPUs (AMD EPYC)."]}